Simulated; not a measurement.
{"property": "the formation energy of a kink in a step, from a kinked vicinal face", "crystal": "fcc Al", "terrace": "(111)", "step": "the B step (close-packed, with a triangular microfacet)", "kinked_faces": "(17 19 9)", "series": ["Kinks in the B step (close-packed, with a triangular microfacet) on Al(111), by the kinks' spacing", "Kinks every 4.5 periods in the B step (close-packed, with a triangular microfacet) between the (111) terraces of fcc crystals, by the crystal"], "method": "Plane-wave PAW DFT in VASP 6.6.1, in r²SCAN+rVV10, PBEsol, RPBE and LDA, with the dataset Al (made for PBE), a cutoff of 400 eV and 0.6 eV of first-order Methfessel–Paxton smearing, from which the energies are extrapolated to none. In rVV10, b is 11.95. PBEsol relaxed the atoms, keeping their symmetry, until no force passed 0.007 eV/Å, with rough real-space projectors and at least 23 k-points in the whole zone. Each method's energy is a single point on that structure, stretched to the method's own bulk lattice, on at least 68 k-points in PBEsol and as dense a mesh in the others. Each slab's energy includes a small correction for the truncation of its Ewald sum. The runs have no spin. There is no spin–orbit, zero-point or thermal term. No reconstruction was tried, though some real faces and edges have one.", "definitions": "At a kink a step moves sideways by one row of atoms. Its energy is that of a vicinal face with regularly kinked steps, less that of its terraces, from flat slabs, and less that of the same length of straight step, from a vicinal face with nearly the same terraces' width and thickness. It includes the kinks' interaction at this spacing. The distance between thermal kinks is an estimate for independent single kinks with no vibrational entropy: a × (1 + exp(ε/kT)/2), where a is the spacing of the edge's atoms and ε is the kink's energy. Each slab was cut from the bulk crystal with a centre of inversion, so that its two faces are alike, and no atom is held. Lengths are in Å, and atoms are listed from the outermost in. Neighbours are those within 3.41 Å as cut. An atom's move and the mean change in its distances to them are from the slab as cut.", "kink_energy_meV": {"r²SCAN+rVV10": 68, "PBEsol": 63, "RPBE": 45, "LDA": 58}, "changes_in_PBEsol's_kink_energy_in_numerical_checks": {"slabs about 18 Å thick in place of 24": "+7 meV (11%)", "a k-mesh about 1.25 times as coarse each way": "+9 meV (14%)"}, "mean_distance_between_thermal_kinks_nm": {"25 °C": {"r²SCAN+rVV10": 2.3, "PBEsol": 1.9, "RPBE": 1.1, "LDA": 1.6}, "200 °C": {"r²SCAN+rVV10": 1.0, "PBEsol": 0.95, "RPBE": 0.71, "LDA": 0.87}, "400 °C": {"r²SCAN+rVV10": 0.74, "PBEsol": 0.7, "RPBE": 0.59, "LDA": 0.67}}, "straight_step's_energy_at_this_thickness_meV_per_period": {"r²SCAN+rVV10": 264, "PBEsol": 254, "RPBE": 211, "LDA": 248}, "in_PBEsol": {"kinked_slabs": [{"kinks'_spacing_ang": 12.8, "terraces'_mean_width_ang": 8.2, "missing_neighbours_per_kink_beyond_the_straight_step's": 1.0, "fall_in_the_kink's_energy_by_relaxation_meV": 37, "face": "(17 19 9)", "atoms": {"Al": 155}, "thickness_in_the_terrace's_layers": 10.3, "cell_ang": [[13.013, 0.0, 0.0], [1.549, 8.377, 0.0], [0.0, 0.0, 34.9]], "upper_face's_atoms_that_lack_neighbours": ["Al at 13.37 6.06 28.79; 6 neighbours; moved by +0.05 -0.14 -0.10; bonds -2.4%", "Al at 3.09 5.57 28.62; 7 neighbours; moved by -0.01 -0.12 -0.12; bonds -1.8%", "Al at 5.86 5.08 28.50; 7 neighbours; moved by -0.03 -0.09 -0.09; bonds -1.3%", "Al at 8.64 4.58 28.37; 7 neighbours; moved by -0.04 -0.07 -0.08; bonds -1.3%", "Al at 11.43 4.16 28.29; 8 neighbours; moved by -0.03 +0.03 -0.01; bonds -0.1%", "Al at 1.24 3.55 28.07; 9 neighbours; moved by +0.00 -0.07 -0.07; bonds -1.0%", "Al at 4.02 3.05 27.94; 9 neighbours; moved by -0.01 -0.06 -0.06; bonds -1.0%", "Al at 6.79 2.54 27.82; 9 neighbours; moved by -0.02 -0.05 -0.03; bonds -0.8%", "Al at 9.59 2.06 27.69; 9 neighbours; moved by -0.02 -0.02 +0.00; bonds -0.5%", "Al at 12.36 1.59 27.59; 9 neighbours; moved by -0.03 +0.03 +0.04; bonds -0.2%", "Al at 2.17 1.04 27.41; 9 neighbours; moved by +0.00 +0.00 +0.01; bonds -0.6%", "Al at 4.95 0.53 27.27; 9 neighbours; moved by +0.00 +0.00 +0.01; bonds -0.7%", "Al at 7.74 0.03 27.14; 9 neighbours; moved by +0.00 +0.02 +0.03; bonds -0.6%", "Al at 12.07 7.88 27.13; 10 neighbours; moved by -0.01 +0.01 +0.17; bonds +0.8%", "Al at 1.87 7.41 26.88; 11 neighbours; moved by +0.01 +0.05 +0.07; bonds +0.3%", "Al at 4.66 6.89 26.72; 11 neighbours; moved by +0.01 +0.05 +0.06; bonds +0.1%", "Al at 7.45 6.38 26.58; 11 neighbours; moved by +0.01 +0.06 +0.07; bonds +0.1%", "Al at 10.23 5.88 26.43; 11 neighbours; moved by +0.00 +0.07 +0.07; bonds +0.2%"]}], "straight_slab": {"terraces'_width_ang": 8.2, "face": "(221)", "atoms": {"Al": 35}, "thickness_in_the_terrace's_layers": 10.5, "cell_ang": [[2.84, 0.0, 0.0], [0.0, 8.519, 0.0], [0.0, 0.0, 34.8]], "upper_face's_atoms_that_lack_neighbours": ["Al at 1.42 6.06 28.69; 7 neighbours; moved by +0.00 -0.09 -0.09; bonds -1.2%", "Al at 0.00 3.74 28.08; 9 neighbours; moved by +0.00 -0.05 -0.03; bonds -0.7%", "Al at 1.42 1.43 27.46; 9 neighbours; moved by +0.00 +0.01 +0.02; bonds -0.6%", "Al at 0.00 7.63 26.85; 11 neighbours; moved by +0.00 +0.06 +0.08; bonds +0.2%"]}}, "bulk_lattices_ang": {"r²SCAN+rVV10": {"a": 3.983}, "PBEsol": {"a": 4.016}, "RPBE": {"a": 4.061}, "LDA": {"a": 3.99}}, "doubts": ["Some of these results are doubtful; see the notes after them."], "notes_on_the_results": {"doubts": ["A numerical check moves PBEsol's 63 meV by 9 meV, so the values may be off by about as much."]}, "run_times": ["r²SCAN+rVV10 fit of a bulk lattice, in VASP (1 atoms): 88 s on 16 vCPUs (AMD EPYC).", "PBEsol fit of a bulk lattice, in VASP (1 atoms): 15 s on 16 vCPUs (AMD EPYC).", "RPBE fit of a bulk lattice, in VASP (1 atoms): 16 s on 16 vCPUs (Intel Xeon).", "LDA fit of a bulk lattice, in VASP (1 atoms): 16 s on 16 vCPUs (AMD EPYC).", "PBEsol relaxation of a slab, in VASP, 3 runs (35 to 155 atoms): 316 to 3,372 s each on 32 vCPUs (AMD EPYC, Intel Xeon).", "r²SCAN+rVV10 single point of a slab, in VASP, 2 runs (35 to 155 atoms): 1,075 to 18,073 s each on 32 vCPUs (Intel Xeon).", "PBEsol relaxation of a slab, in VASP, 10 runs (3 to 26 atoms): 23 to 192 s each on 16 vCPUs (AMD EPYC, Intel Xeon).", "r²SCAN+rVV10 single point of a slab, in VASP, 9 runs (3 to 11 atoms): 67 to 371 s each on 16 vCPUs (AMD EPYC, Intel Xeon).", "PBEsol single point of a slab, in VASP, 5 runs (35 to 155 atoms): 228 to 7,310 s each on 32 vCPUs (AMD EPYC, Intel Xeon).", "PBEsol single point of a slab, in VASP, 10 runs (3 to 26 atoms): 31 to 331 s each on 16 vCPUs (AMD EPYC, Intel Xeon).", "RPBE single point of a slab, in VASP, 2 runs (35 to 155 atoms): 369 to 10,683 s each on 32 vCPUs (AMD EPYC, Intel Xeon).", "RPBE single point of a slab, in VASP, 9 runs (3 to 11 atoms): 23 to 166 s each on 16 vCPUs (AMD EPYC, Intel Xeon).", "LDA single point of a slab, in VASP, 2 runs (35 to 155 atoms): 280 to 7,757 s each on 32 vCPUs (AMD EPYC, Intel Xeon).", "LDA single point of a slab, in VASP, 9 runs (3 to 11 atoms): 11 to 164 s each on 16 vCPUs (AMD EPYC, Intel Xeon)."]}